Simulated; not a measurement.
{"formula": "LaCuO2", "space_group": "R-3m", "property": "the optical frequencies, with the atoms that move in each", "method": {"name": "lattice dynamics at Γ, starting from the crystal as relaxed in r²SCAN+rVV10", "program": "our DFT code", "run_in": "r²SCAN+rVV10", "as_run": ["Our DFT code calculated the vibrations at Γ from displacements in r²SCAN+rVV10, for the relaxed crystal."], "in_general": "The harmonic frequencies at the zone centre of the primitive cell are calculated in the ground state's own method and magnetic order, for a metal or an insulator. They leave out the longitudinal shift, anharmonicity and the rest of the zone, so they can't show that a crystal is stable. Against 15 or more crystals' measurements, r²SCAN's and HSE06's highest frequency was typically 2 or 3% off, more if soft. Our DFT code gives the force constants, or VASP the forces on displaced atoms, from which our own scripts take them. The scripts impose the crystal's symmetry and the acoustic sum rule, and find the modes."}, "notes": ["Our DFT code calculated the vibrations at Γ from displacements in r²SCAN+rVV10, for the relaxed crystal."], "structure": {"cell": {"a": 3.839, "c": 16.845}, "sites": [["La", "3a", 0, 0, 0], ["Cu", "3b", 0, 0, 0.5], ["O", "6c", 0, 0, 0.3937]], "relaxed_in": "r²SCAN+rVV10", "starting_structure": "a measured one from the Crystallography Open Database"}, "values": {"lowest_optical_vibration_at_Γ_in_cm⁻¹": 116, "highest_vibration_at_Γ_without_the_longitudinal_shift_in_cm⁻¹": 658}, "notes_on_the_results": {"notes": ["Optical vibrations at Γ in cm⁻¹, each with the element that has the largest share of its kinetic energy: 116 (×2, 68% Cu), 196 (42% Cu), 288 (×2, 86% O), 307 (×2, 100% O), 625 (69% O), 658 (100% O). In a polar crystal these are the transverse frequencies.", "Each element's frequency in cm⁻¹, if one of its atoms moved in every primitive cell, all in step, with the other atoms held, as a root mean square over sites and directions: La 115, Cu 232 and O 417. That leaves out the forces between an atom and its own copies, the nearest 3.8 Å away, so an atom that moved alone could be far faster. The root mean square of all the frequencies at Γ, with the three acoustic ones as zero, is 322 cm⁻¹."]}, "run_times": {"this_calculation": ["Our DFT code, r²SCAN+rVV10 finite-difference Γ-point phonons with their ground state (4 atoms, 196 k-points): 2.8 min on 4 vCPUs (AMD EPYC)."]}}